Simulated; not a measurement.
{"formula": "Ti3VS4", "space_group": "P2/m", "property": "relaxed structure and formation energy", "method": {"name": "r²SCAN", "program": "dft", "known_error": "On magnetic metals in our tests, it missed measured formation enthalpies by 0.08 eV per atom and volumes by 2% on average. Its competing phases and elements may have used any of our builds. Put on one zero, their energies agreed within 0.13 meV per atom in nine of ten, but about one magnetic run in fifty ended in another state."}, "notes": ["A learned potential took the relaxation's first steps, and DFT finished it. No distortion of lower symmetry was looked for, except any that an order of spins or orbitals brings, so the crystal may be unstable against one.", "The hull is built from a list of measured and predicted phases of these elements, in the same method. Most of those were relaxed by a learned potential and then loosely by DFT, which in a few left the potential's cell as it was.", "In our tests the cohesive energies of 22 transition metals missed by 0.4 eV per atom on average, and a compound carries its elements' errors in proportion.", "The states at the Fermi level are averaged over about 0.1 eV.", "A label such as Ti1 counts that element's sites, in the structure's order.", "The formation energy is relative to ω-Ti (lower in r²SCAN than its usual form), bcc V and orthorhombic S₈.", "Our list of phases has no other structure of this formula, so none was compared.", "The relaxed crystal is itself among the listed phases, one from the Materials Project.", "Without a U, r²SCAN can turn an insulating sulfide or selenide with moments into a metal, as r²SCAN did GaV₄S₈ in our tests, though most such metals had no gap in HSE06 either.", "r²SCAN can give a metal moments that are too large, or that the real one lacks, and can choose the wrong order."], "caution": "Some of these results are doubtful; see the notes after them.", "values": {"formation_energy_eV_per_atom": -1.481, "energy_above_hull_meV_per_atom": 87, "cohesive_energy_eV_per_atom": 5.3, "band_gap_eV": 0.0, "states_at_fermi_level_per_eV_per_atom": 0.57, "unenhanced_sommerfeld_coefficient_mJ_per_K2_per_mol_of_atoms": 1.34, "density_g_per_cm3": 4.38, "volume_Å3_per_atom": 15.29, "magnetic_order": "ferrimagnetic", "kind_of_order_is_decided_in_this_method": false, "net_moment_μB_per_formula_unit": 0.89, "dimensions_of_bonding": 3, "is_polar": false, "nearest_neighbours_Å": {"V–S": 2.47, "Ti–S": 2.48}, "neighbours": {"Ti1": "6 S at 2.50 Å and 8 Ti (2 at 3.12, 4 at 3.35 and 2 at 3.40 Å) [TiS₆ octahedron, angles 85 to 95°]", "Ti2": "6 S (2 at 2.48 and 4 at 2.49 Å), 4 Ti (2 at 3.12 and 2 at 3.40 Å) and 4 V at 3.35 Å [TiS₆ octahedron, angles 85 to 95°]", "Ti3": "6 S (2 at 2.48 and 4 at 2.50 Å), 2 V at 3.12 Å and 6 Ti (4 at 3.35 and 2 at 3.40 Å) [TiS₆ octahedron, angles 84 to 96°]", "V": "6 S (2 at 2.47 and 4 at 2.48 Å) and 6 Ti (2 at 3.12 and 4 at 3.35 Å) [VS₆ octahedron, angles 85 to 95°]", "S1": "4 Ti (1 at 2.48 and 3 at 2.50 Å) and 2 V at 2.48 Å", "S2": "1 V at 2.47 Å and 5 Ti (1 at 2.48, 2 at 2.49 and 2 at 2.50 Å)"}, "shortest_distances_of_other_pairs_Å": {"V–V": 3.4}, "lowest_mixture_of_other_formulas": [{"formula": "TiS", "space_group": "P-6m2", "share_of_atoms": 0.75, "formation_energy_eV_per_atom": -1.651, "structure_is_from": "the Materials Project"}, {"formula": "VS", "space_group": "P6_3/mmc", "share_of_atoms": 0.25, "formation_energy_eV_per_atom": -1.319, "structure_is_from": "the Materials Project"}], "energy_above_that_mixture_meV_per_atom": 87}, "structure": {"cell": {"a": 5.767, "b": 3.404, "c": 6.233, "beta": 89.96}, "sites": [["Ti", "1a", 0, 0, 0], ["Ti", "1c", 0, 0, 0.5], ["Ti", "1e", 0.5, 0.5, 0], ["V", "1h", 0.5, 0.5, 0.5], ["S", "2m", 0.3364, 0, 0.7478], ["S", "2n", 0.1665, 0.5, 0.2511]], "relaxed_in": "r²SCAN", "before_relaxation": {"source": "a calculated one from the Alexandria database", "space_group": "P2/m", "cell": {"a": 5.603, "b": 3.244, "c": 6.365, "beta": 90.01}, "sites": [["Ti", "1a", 0, 0, 0], ["Ti", "1c", 0, 0, 0.5], ["Ti", "1e", 0.5, 0.5, 0], ["V", "1h", 0.5, 0.5, 0.5], ["S", "2m", 0.3369, 0, 0.7459], ["S", "2n", 0.1696, 0.5, 0.2525]]}}, "notes_on_the_results": {"notes": ["Through its 6 S, Ti1 shares faces with 2 Ti, edges with 6 Ti, and corners with 4 Ti (Ti–S–Ti 135°) and 8 V. Through its 6 S, Ti2 shares faces with 2 Ti, edges with 2 Ti and 4 V, and corners with 12 Ti (Ti–S–Ti 133 to 135°). Through its 6 S, Ti3 shares faces with 2 V, edges with 6 Ti, and corners with 8 Ti (Ti–S–Ti 133 to 134°) and 4 V. Through its 6 S, V shares faces with 2 Ti, edges with 4 Ti and 2 V, and corners with 12 Ti.", "The magnetic order is undecided, since the lowest states are too close to rank with confidence."]}, "run_times": {"relaxation_and_ground_state": ["The learned potential PET-OMat, first guess at the structure, which DFT may not use (8 atoms): 9 s on 4 vCPUs (AMD EPYC).", "r²SCAN single point (8 atoms, 72 k-points, spin-polarised): 25 s on 4 vCPUs (AMD EPYC).", "r²SCAN relaxation, 5 runs (spin-polarised): from 14 s (8 atoms, 288 k-points, 4 steps) to 59 s (16 atoms, 180 k-points, 7 steps) on 16 vCPUs, summing to 2.5 min.", "r²SCAN single point (8 atoms, 360 k-points, light settings): 7 s on 4 vCPUs (AMD EPYC).", "r²SCAN single point, 24 runs (spin-polarised): from 8 s (8 atoms, 400 k-points, light settings) to 54 s (16 atoms, 200 k-points, light settings) on 16 vCPUs (AMD EPYC), summing to 8.3 min.", "r²SCAN single point with band energies (8 atoms, 720 k-points, bands at 492 k-points, spin-polarised): 23 s on 16 vCPUs (AMD EPYC).", "Together these used 3.0 vCPU-hours."]}}